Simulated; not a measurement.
{"series": "ZrO2 with 2 X on cation sites and 3 anion vacancies, in a cell of 32 formula units, stress-free", "what_changes": "the element X", "about": "These values are gathered from the members' own records, and the series may have further members that aren't given here. A pair of members is compared in the methods that have both. The methods disagree on it if two put it in opposite orders, each by more than any stated margin, and it's otherwise too close to tell if one is within that margin. Signs are counted likewise. A percentage is null where the mean size is within the margin. Agreement between methods doesn't show that they're right.", "quantities": [{"quantity": "the monoclinic (P2₁/c) phase's energy over the polar phase's, in meV per formula unit", "methods_and_checks": ["DFT, from structures that the learned potential PET-MAD proposed. Each semilocal functional has its own relaxations, and any other method is a single point on those of r²SCAN+rVV10. The nearest checks against measurements follow, for r²SCAN+rVV10. The tetragonal phase's energy over the monoclinic's at 0 K, against the heats of that change in hot HfO2 and ZrO2: 28% too high on 2 values (mark 30%); the change is 98% off. This missed our marks. Whether the dopants with which one lab found a high remanent polarisation (Y, La, Sr, Ba, Nd, Sm and Er) favour polar over monoclinic HfO2, at 6.25%, more than those with a low one (Al, Ga, In, Mg, Co and Ni): 42 of 42 pairs go the right way. This met our marks. The order within either group wasn't tested. Which way HfO2's phases move with more Y, Sr, Ba, Mg or Ce, against experiment: 5 of 6 go the right way. This met our marks. The wrong one is Mg's."], "members": [{"member": "Li", "note": "No value, as the polar phase distorted past our own limits for counting it as that phase, or changed its variant."}, {"member": "Na", "r²SCAN+rVV10": -40.1, "r²SCAN": -54.7, "PBEsol": -54.3, "LDA": -44.2, "HSE06": -67.8}, {"member": "K", "note": "Its own record lists a doubt. Of two searches for the stress-free polar phase, before any neutral vacancy was added, the less distorted cell was kept, which lay 10% of the way to another phase or variant. The other, at 29%, was 10 meV per formula unit lower in r²SCAN+rVV10.", "r²SCAN+rVV10": -19.7, "r²SCAN": -33.9, "PBEsol": -35.2, "LDA": -23.0, "HSE06": -46.4}, {"member": "Ag", "note": "No value, as the polar phase relaxed to a structure nearer to the tetragonal phase."}], "agreement": {"margin": 2.0, "all methods": {"on_each_member's_sign": {"agree": 2, "disagree": 0}, "on_each_pair's_order": {"agree": 1, "disagree": 0}}, "r²SCAN against r²SCAN+rVV10": {"on_each_member's_sign": {"agree": 2, "disagree": 0}, "on_each_pair's_order": {"agree": 1, "disagree": 0}, "mean_difference": -14.4, "mean_absolute_difference_as_percent_of_the_mean_size": 48.2, "mean_absolute_difference_in_changes_between_members_as_percent_of_their_mean_size": 2.0}, "PBEsol against r²SCAN+rVV10": {"on_each_member's_sign": {"agree": 2, "disagree": 0}, "on_each_pair's_order": {"agree": 1, "disagree": 0}, "mean_difference": -14.8, "mean_absolute_difference_as_percent_of_the_mean_size": 49.7, "mean_absolute_difference_in_changes_between_members_as_percent_of_their_mean_size": 6.4}, "LDA against r²SCAN+rVV10": {"on_each_member's_sign": {"agree": 2, "disagree": 0}, "on_each_pair's_order": {"agree": 1, "disagree": 0}, "mean_difference": -3.7, "mean_absolute_difference_as_percent_of_the_mean_size": 12.4, "mean_absolute_difference_in_changes_between_members_as_percent_of_their_mean_size": 3.9}, "HSE06 against r²SCAN+rVV10": {"on_each_member's_sign": {"agree": 2, "disagree": 0}, "on_each_pair's_order": {"agree": 1, "disagree": 0}, "mean_difference": -27.2, "mean_absolute_difference_as_percent_of_the_mean_size": 91.0, "mean_absolute_difference_in_changes_between_members_as_percent_of_their_mean_size": 4.9}}}, {"quantity": "the tetragonal (P4₂/nmc) phase's energy over the polar phase's, in meV per formula unit", "methods_and_checks": ["DFT, from structures that the learned potential PET-MAD proposed. Each semilocal functional has its own relaxations, and any other method is a single point on those of r²SCAN+rVV10. The nearest checks against measurements follow, for r²SCAN+rVV10. The tetragonal phase's energy over the monoclinic's at 0 K, against the heats of that change in hot HfO2 and ZrO2: 28% too high on 2 values (mark 30%); the change is 98% off. This missed our marks. Whether the dopants with which one lab found a high remanent polarisation (Y, La, Sr, Ba, Nd, Sm and Er) favour polar over monoclinic HfO2, at 6.25%, more than those with a low one (Al, Ga, In, Mg, Co and Ni): 42 of 42 pairs go the right way. This met our marks. The order within either group wasn't tested. Which way HfO2's phases move with more Y, Sr, Ba, Mg or Ce, against experiment: 5 of 6 go the right way. This met our marks. The wrong one is Mg's."], "members": [{"member": "Li", "note": "No value, as the polar phase distorted past our own limits for counting it as that phase, or changed its variant."}, {"member": "Na", "note": "Its own record lists a doubt. Of the Hf and Zr that could have eight bonds in the tetragonal cell, fewer keep them in r²SCAN (69%) than in r²SCAN+rVV10 (96%). So that cell has distorted there, and part of the difference between the functionals is one of structure.", "r²SCAN+rVV10": -54.8, "PBEsol": -51.7, "LDA": -72.6, "HSE06": -47.2}, {"member": "K", "note": "In r²SCAN+rVV10 the tetragonal cell is nearer to the cubic phase than to the tetragonal one. Its own record lists a doubt. Of two searches for the stress-free polar phase, before any neutral vacancy was added, the less distorted cell was kept, which lay 10% of the way to another phase or variant. The other, at 29%, was 10 meV per formula unit lower in r²SCAN+rVV10. The cell that is listed as tetragonal is so only on average. It has distorted with the cell's own period, and only 43% of the Hf and Zr that could have eight bonds keep them. An undistorted tetragonal phase would lie higher. In r²SCAN, the tetragonal phase distorted past our own limits for counting it as that phase.", "r²SCAN+rVV10": -64.4, "PBEsol": -59.7, "LDA": -72.1, "HSE06": -64.4}, {"member": "Ag", "note": "No value, as the polar phase relaxed to a structure nearer to the tetragonal phase."}]}, {"quantity": "the polar phase's gap, in eV", "methods_and_checks": ["DFT, from structures that the learned potential PET-MAD proposed. Each semilocal functional has its own relaxations, and any other method is a single point on those of r²SCAN+rVV10. The gap counts a defect's level. The nearest checks against measurements follow. The HSE06 gap, against a film of Hf0.5Zr0.5O2: 6% too high on 1 value (mark 10%). This met our marks."], "members": [{"member": "Li", "note": "No value, as the polar phase distorted past our own limits for counting it as that phase, or changed its variant."}, {"member": "Na", "r²SCAN+rVV10": 4.02, "r²SCAN": 4.07, "PBEsol": 3.59, "LDA": 3.56, "HSE06": 5.15}, {"member": "K", "note": "Its own record lists a doubt. Of two searches for the stress-free polar phase, before any neutral vacancy was added, the less distorted cell was kept, which lay 10% of the way to another phase or variant. The other, at 29%, was 10 meV per formula unit lower in r²SCAN+rVV10.", "r²SCAN+rVV10": 3.91, "r²SCAN": 3.97, "PBEsol": 3.51, "LDA": 3.46, "HSE06": 5.05}, {"member": "Ag", "note": "No value, as the polar phase relaxed to a structure nearer to the tetragonal phase."}], "agreement": {"margin": 0.03, "all methods": {"on_each_member's_sign": {"agree": 2, "disagree": 0}, "on_each_pair's_order": {"agree": 1, "disagree": 0}}, "r²SCAN against r²SCAN+rVV10": {"on_each_member's_sign": {"agree": 2, "disagree": 0}, "on_each_pair's_order": {"agree": 1, "disagree": 0}, "mean_difference": 0.055, "mean_absolute_difference_as_percent_of_the_mean_size": 1.4, "mean_absolute_difference_in_changes_between_members_as_percent_of_their_mean_size": 9.1}, "PBEsol against r²SCAN+rVV10": {"on_each_member's_sign": {"agree": 2, "disagree": 0}, "on_each_pair's_order": {"agree": 1, "disagree": 0}, "mean_difference": -0.415, "mean_absolute_difference_as_percent_of_the_mean_size": 10.5, "mean_absolute_difference_in_changes_between_members_as_percent_of_their_mean_size": 27.3}, "LDA against r²SCAN+rVV10": {"on_each_member's_sign": {"agree": 2, "disagree": 0}, "on_each_pair's_order": {"agree": 1, "disagree": 0}, "mean_difference": -0.455, "mean_absolute_difference_as_percent_of_the_mean_size": 11.5, "mean_absolute_difference_in_changes_between_members_as_percent_of_their_mean_size": 9.1}, "HSE06 against r²SCAN+rVV10": {"on_each_member's_sign": {"agree": 2, "disagree": 0}, "on_each_pair's_order": {"agree": 1, "disagree": 0}, "mean_difference": 1.14, "mean_absolute_difference_as_percent_of_the_mean_size": 28.6, "mean_absolute_difference_in_changes_between_members_as_percent_of_their_mean_size": 9.1}}}]}